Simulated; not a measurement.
{"formula": "MnP", "space_group": "Pnma", "property": "electric field gradients and quadrupole couplings", "method": {"name": "r²SCAN", "program": "dft", "known_error": "In our tests on 74 crystals, none a known magnet or with a U, 83 quadrupole couplings lay typically 10% from the measured ones, but small ones can be far off, and in four salts with nearly degenerate d orbitals Fe's Mössbauer splittings were mostly 1.6 to 3 times too large."}, "notes": ["The gradients are for atoms at rest. Vzz is the tensor's principal value of largest size. A coupling is the size of eQVzz/h, for the isotope's tabulated quadrupole moment Q (Stone, IAEA, INDC(NDS)-0833, 2021).", "The remaining notes are on the crystal's structure and ground state.", "r²SCAN can give a metal moments that are too large, or that the real one lacks, and can choose the wrong order."], "caution": "Some of these results are doubtful; see the notes after them.", "values": {"sites": {"Mn": {"Vzz_1e21_V_per_m2": 3.41, "asymmetry": 0.56, "Vzz_axis": "along b", "isotope": "55Mn", "quadrupole_coupling_size_MHz": 27.2, "highest_NQR_line_MHz": 7.74}, "P": {"Vzz_1e21_V_per_m2": -4.31, "asymmetry": 0.85}}}, "structure": {"cell": {"a": 5.223, "b": 3.216, "c": 5.877}, "sites": [["Mn", "4c", 0.0037, 0.25, 0.1969], ["P", "4c", 0.1868, 0.25, 0.57]], "relaxed_in": "r²SCAN", "starting_structure": "a measured one from the Crystallography Open Database"}, "ground_state": {"method": "r²SCAN", "program": "dft", "energy_above_hull_meV_per_atom": 0, "magnetic_order": "antiferromagnetic"}, "notes_on_the_results": {"notes": ["By Löwdin's projections, Mn's d orbitals hold 5.97 electrons, and dxy + dx²−y² − (dxz + dyz)/2 − dz² is +0.06, with z along the axis of Vzz. These counts move charge from anions to cations, so they compare only between sites with like neighbours, and to about 0.03 electron. A positive imbalance makes Vzz more positive, but uneven p orbitals, which aren't counted, often outweigh it.", "At P, a coarser mesh of k-points may change the gradient by up to a quarter, or by 0.04 × 10²¹ V/m² where it is small.", "The gradients are those of the magnetic state, whose order, uneven filling of the orbitals or slight distortion can give a site a gradient or an asymmetry that the structure's symmetry forbids. Where it makes a site's atoms differ, the largest is given. Vzz runs from +3.11 to +3.41 at Mn and from −4.31 to −3.95 at P. An NQR line leaves out the hyperfine field of that order, which would split it.", "Where the asymmetry is near 1, Vzz's sign and axis say little.", "The remaining notes are on the crystal's structure and ground state.", "In its magnetic order, a distortion shifts atoms by up to 0.02 Å, which is averaged out in the structure that is given."]}, "run_times": {"this_property": ["r²SCAN single point with electric field gradients, 2 runs (16 atoms, spin-polarised): 27 s (936 k-points) and 27 s (450 k-points) on 16 vCPUs (AMD EPYC).", "r²SCAN single point (16 atoms, 450 k-points, spin-polarised): 41 s on 16 vCPUs (Intel Xeon).", "Together these used 25 vCPU-minutes."]}}